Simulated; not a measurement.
{"formula": "CdMn2O4", "space_group": "I4_1/amd", "property": "quasiparticle band gap", "method": {"name": "G₀W₀ from r²SCAN, without phonons or spin–orbit coupling, but for the values that name the coupling", "program": "VASP 6.6.1", "known_error": "In our tests on 16 magnetic insulators of 3d metals, G₀W₀ from r²SCAN missed the measured gap, mostly an optical one, by 0.35 eV on average and by 1.1 at worst, and was usually too narrow."}, "notes": ["The d orbitals of Mn are filled as in the ground state, but neither r²SCAN nor G₀W₀ has a U.", "VASP gives the quasiparticle levels, in the ground state's magnetic order, and our own scripts extrapolate them in k-points and basis and interpolate them between k-points.", "Coordinates of k are in the reciprocal axes of the conventional cell.", "The remaining notes are on the crystal's structure and ground state.", "r²SCAN+U can choose the wrong magnetic order, or give one to a crystal that really has none."], "caution": "The crystal's structure or ground state is in some doubt; see the notes after the results.", "values": {"band_gap_eV": 2.33, "gap_type": "indirect, but nearly direct", "valence_top_at": "near k = (0.33, 0.29, 0.45)", "conduction_bottom_at": "near k = (0.5, 0.5, 0.46)", "least_direct_gap_eV": 2.47, "least_direct_gap_at": "near k = (0.47, 0.47, 0.51)", "numerical_error_eV": 0.16, "band_gap_with_spin_orbit_eV": 2.33, "band_gap_in_r²SCAN_eV": 1.17, "quasiparticle_weight_at_valence_top": 0.7, "quasiparticle_weight_at_conduction_bottom": 0.7}, "structure": {"origin_choice": 2, "cell": {"a": 5.837, "c": 9.866}, "sites": [["Cd", "4a", 0, 0.75, 0.125], ["Mn", "8d", 0, 0, 0.5], ["O", "16h", 0, 0.0335, 0.2656]], "relaxed_in": "r²SCAN+U (U = 1.7 eV on Mn)", "starting_structure": "a calculated one from the Materials Project"}, "ground_state": {"method": "r²SCAN+U", "program": "our DFT code", "energy_above_hull_meV_per_atom": 0, "band_gap_eV": 1.48, "magnetic_order": "antiferromagnetic"}, "notes_on_the_results": {"notes": ["At their nearest, the two edges' k-points lie 0.29 Å⁻¹ apart.", "By their charge within the atoms' spheres, at the nearest k-points that were calculated, the states at the top are 54% Mn d and 34% O p, and those at the bottom 54% Mn d and 24% O p. In these runs r²SCAN's own gap is 1.17 eV. The electrons' permittivity ε∞, in the RPA on r²SCAN's orbitals, is 5.1 on the finest mesh. The quasiparticles' weights Z are 0.70 at the top and 0.70 at the bottom.", "Convergence: meshes of 4 and 8 k-points, with the screening and the empty bands cut off at 100 eV, put the two edge states 2.42 eV apart. Extrapolating the mesh changes that by +0.01 eV, and extrapolating the basis by −0.10 eV. These steps are numerical, and only their sum is G₀W₀'s gap. The basis's effect was found on a coarse mesh, with cutoffs of up to 340 eV, and carried to these states by a fit on their orbitals. The gap's numerical error is about ±0.16 eV, mostly from interpolating between the mesh's k-points.", "With spin–orbit coupling and the spins along c, the gap is 2.33 eV. The shifts are those of like states in PBEsol+U, at the edges' k-points and others near them in energy. They are found in a fixed potential, so any reordering of the d orbitals is left out. Self-consistent r²SCAN+U was tried first, but didn't finish, or didn't reach this state or find its like levels.", "The remaining notes are on the crystal's structure and ground state.", "Learned potentials relaxed some other structures of this formula and put them higher, and DFT didn't calculate them, so one may still be lower.", "In its magnetic order, a distortion strains the crystal by up to 0.6%, which is averaged out in the structure that is given."]}, "run_times": {"this_property": ["Our DFT code, r²SCAN+U single point with band energies (14 atoms, 245 k-points, bands at 1 k-point, spin-polarised): 9 s on 16 vCPUs (AMD EPYC)."]}}